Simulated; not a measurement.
{"formula": "Ti6CN2", "space_group": "P4_2/mnm", "property": "pair of antisites", "of": {"defect": "C and N on each other's sites", "charge": 0}, "method": {"name": "r²SCAN supercell, relaxed in a fixed cell", "program": "dft", "known_error": "It wasn't checked against measurement; in our tests larger cells changed it by up to 0.52 eV, and may change it by more where the two atoms aren't neighbours or leave their sites."}, "notes": ["Two nearby atoms of unlike elements, from among C and N, were exchanged in a supercell of 72 atoms that repeats every 9.9 Å, and all atoms were relaxed in the fixed cell."], "caution": "Some of these results are doubtful; see the notes after them.", "values": {"energy_to_exchange_two_nearby_atoms_eV": 0.04}, "structure": {"cell": {"a": 4.958, "c": 9.179}, "sites": [["Ti", "4f", 0.2983, 0.2983, 0], ["Ti", "8j", 0.2972, 0.2972, 0.3302], ["C", "2a", 0, 0, 0], ["N", "4e", 0, 0, 0.3344]], "relaxed_in": "r²SCAN", "starting_structure": "a calculated one from the Alexandria database"}, "ground_state": {"method": "r²SCAN", "program": "dft", "energy_above_hull_meV_per_atom": 0, "magnetic_order": "none"}, "notes_on_the_results": {"notes": ["The pair is C–N (3.07 Å), whose exchange takes 0.04 eV.", "The mean distance to the atoms that were nearest to each site goes from 2.10 to 2.07 Å with N on C's site (6 Ti) and from 2.08 to 2.11 Å with C on N's site (6 Ti).", "A learned potential (PET-OMat) gave DFT its first guess, and found no other low minimum by pushing the atoms around this pair, leaving aside any in which it goes back. The relaxation kept any symmetry that the pair has, which may be all that stops its atoms from going back."]}, "run_times": {"this_property": ["The learned potential PET-OMat, relaxations of a supercell with an antisite pair (72 atoms, 1 defect position): 28 s on 16 vCPUs (Intel Xeon).", "r²SCAN relaxation in a fixed cell, 2 runs (72 atoms, 16 k-points, 4 steps): 28 to 52 s each on 16 vCPUs (Intel Xeon).", "r²SCAN single point, 3 runs (72 atoms): from 72 s (16 k-points, spin-polarised) to 93 s (200 k-points) on 16 vCPUs, summing to 4.0 min.", "r²SCAN single point, 2 runs (18 atoms): 10 s (64 k-points) and 19 s (800 k-points) on 4 vCPUs.", "Together these used 95 vCPU-minutes.", "Its runs, timed or not, include those on the perfect crystal."]}}